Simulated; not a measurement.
{"formula": "Ca4SiP4", "space_group": "P-43n", "property": "band gap under pressure", "method": {"name": "r²SCAN, from cells of slightly less and more volume with the shape and atoms relaxed, at 0 K", "program": "dft", "known_error": "In our tests of r²SCAN on nine mostly stiff crystals without moments, the gap's dE/d ln V was on average 1.0 eV from the measured one and its dE/dP 7 meV per GPa, though a soft crystal's error per GPa can be many times that."}, "notes": ["The remaining notes are on the crystal's structure and ground state.", "The gap in r²SCAN is typically 20 to 30% too narrow, by our tests."], "values": {"gap_slope_with_pressure_meV_per_GPa": -26.3, "gap_slope_with_log_volume_eV": 1.61, "least_direct_gap_slope_with_log_volume_eV": 1.61, "hydrostatic_bulk_modulus_GPa": 61.3}, "structure": {"cell": {"a": 11.858}, "sites": [["Ca", "8e", 0.1457, 0.1457, 0.1457], ["Ca", "24i", 0.0956, 0.3548, 0.8663], ["Si", "2a", 0, 0, 0], ["Si", "6c", 0.25, 0.5, 0], ["P", "8e", 0.3905, 0.3905, 0.3905], ["P", "24i", 0.1076, 0.3537, 0.6179]], "relaxed_in": "r²SCAN", "starting_structure": "a calculated one from the Materials Project"}, "ground_state": {"method": "r²SCAN", "program": "dft", "energy_above_hull_meV_per_atom": 0, "band_gap_eV": 1.51, "magnetic_order": "none"}, "notes_on_the_results": {"notes": ["With 2% less and more volume (steps of 0.02 in ln V), and the shape and atoms relaxed, the pressure changes by +1.28 and −1.17 GPa, which is a bulk modulus of 61.3 GPa.", "The r²SCAN gap changes by −33 meV when squeezed and by +31 meV when stretched, so dE/d ln V is 1.61 eV and dE/dP is −26.3 meV per GPa.", "The gap stays direct, so the least direct gap has nearly the same slope."]}, "run_times": {"this_property": ["r²SCAN relaxation in a fixed cell, 3 runs (72 atoms, 32 k-points): from 50 s to 74 s (both of those: 4 steps) on 16 vCPUs (AMD EPYC), summing to 3.0 min.", "r²SCAN single point with band energies, 5 runs (72 atoms, 2×2×2 k-mesh, bands at 20 k-points): 38 s to 2.2 min each on 16 vCPUs, summing to 7.8 min.", "Together these used 2.9 vCPU-hours."]}}